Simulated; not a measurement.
{"formula": "Sc2Zn3In3", "space_group": "Pm", "property": "Bader charges", "method": {"name": "r²SCAN, with Bader's analysis of the density", "program": "our DFT code", "known_error": "In our tests on over 100 crystals, our DFT code's and VASP's mean charges of an element differed by 0.01 e in the median, and by about 0.3 e at most, in perchlorates, where our DFT code's match a calculation with all the electrons."}, "notes": ["A Bader charge is not an oxidation state: in a salt it's usually smaller, and in an alloy it also counts how the atoms share the space.", "Our own script averages the atoms' charges, and gives any maximum of the density on a bond between two like atoms of a non-metal or metalloid to those atoms.", "Electrons between the atoms, as in an electride, count as an atom's unless the density has a maximum there."], "values": {"mean_charges_e": {"Sc": 1.41, "Zn": -0.41, "In": -0.53}, "mean_basin_volumes_Å3": {"Sc": 12.4, "Zn": 18.9, "In": 24.6}}, "structure": {"cell": {"a": 6.117, "b": 4.632, "c": 6.161, "beta": 117.28}, "sites": [["Sc", "1a", 0, 0, 0], ["Sc", "1b", 0.3195, 0.5, 0.6786], ["Zn", "1a", -0.002, 0, 0.4878], ["Zn", "1a", 0.4832, 0, 0.5216], ["Zn", "1b", 0.8548, 0.5, 0.1944], ["In", "1a", 0.5268, 0, 0.0237], ["In", "1b", 0.3334, 0.5, 0.1944], ["In", "1b", 0.8159, 0.5, 0.6551]], "relaxed_in": "r²SCAN", "starting_structure": "a calculated one from the Open Quantum Materials Database"}, "ground_state": {"method": "r²SCAN", "program": "our DFT code", "energy_above_hull_meV_per_atom": 76, "magnetic_order": "none"}, "run_times": {"this_property": ["Our DFT code, r²SCAN single point with Bader charges (8 atoms, 576 k-points): 10 s on 16 vCPUs (AMD EPYC)."]}}